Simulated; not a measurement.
{"formula": "Sr2PbI6", "space_group": "C2/m", "property": "Bader charges", "method": {"name": "r²SCAN+rVV10, with Bader's analysis of the density", "program": "our DFT code", "known_error": "In our tests on over 100 crystals, our DFT code's and VASP's mean charges of an element differed by 0.01 e in the median, and by about 0.3 e at most, in perchlorates, where our DFT code's match a calculation with all the electrons."}, "notes": ["Sites are numbered by element in the order of the structure's list, and are given only where an element's atoms differ by 0.05 e or more.", "A Bader charge is not an oxidation state: in a salt it's usually smaller, and in an alloy it also counts how the atoms share the space.", "Our own script averages the atoms' charges, and gives any maximum of the density on a bond between two like atoms of a non-metal or metalloid to those atoms.", "The values leave out spin–orbit coupling.", "The remaining notes are on the crystal's structure and ground state.", "Without spin–orbit coupling, the gap in r²SCAN+rVV10 of a halide of Tl or Pb is typically about 10% too narrow.", "With spin–orbit coupling a gap in r²SCAN+rVV10 is usually too narrow, so it needn't be nearer the real one than the gap without."], "values": {"mean_charges_e": {"Sr": 1.54, "Pb": 1.01, "I": -0.68}, "charges_of_unlike_sites_e": {"I1": -0.68, "I2": -0.77, "I3": -0.59}, "mean_basin_volumes_Å3": {"Sr": 20.4, "Pb": 27.0, "I": 54.3}}, "structure": {"cell": {"a": 19.457, "b": 4.696, "c": 8.848, "beta": 97.9}, "sites": [["Sr", "4i", 0.3339, 0, 0.6708], ["Pb", "2a", 0, 0, 0], ["I", "4i", 0.1676, 0, 0.0717], ["I", "4i", 0.1642, 0, 0.5865], ["I", "4i", 0.5036, 0, 0.7472]], "relaxed_in": "r²SCAN+rVV10", "starting_structure": "a calculated one from the Alexandria database"}, "ground_state": {"method": "r²SCAN+rVV10", "program": "our DFT code", "energy_above_hull_meV_per_atom": 10, "magnetic_order": "none"}, "run_times": {"this_property": ["Our DFT code, r²SCAN+rVV10 single point with Bader charges (9 atoms, 135 k-points): 8 s on 16 vCPUs (AMD EPYC)."]}}